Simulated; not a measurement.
{"formula": "CaCoZn", "space_group": "Cm", "property": "orbital make-up of the electronic states", "method": {"name": "r²SCAN, with Löwdin's projections of the states", "program": "our DFT code", "known_error": "In our tests on 61 crystals, our DFT code and VASP agreed within 0.05 eV on a centre and 1 point on a share nine times in ten, but another choice of orbitals often changes a share by 10 to 60% of itself, and typically moves a centre by 0.1 eV, or by 0.3 for an early metal's d and 0.7 for a metal's p."}, "notes": ["Our DFT code projects the states on free atoms' orbitals, made orthogonal by Löwdin's method, and our own script averages over energy, so counts and shares are approximate.", "A shell's centre is the mean energy of the middle 80% of its filled states, over all its element's atoms, and its marks are the means around their 10% and 90% points. Its count includes its share of the bonds, so a formally empty shell has one too.", "In our tests against measurement (in arXiv:1505.05245 and arXiv:2007.11150), r²SCAN put the d states of Zn and Cd 1.6 to 3.2 eV too high.", "Energies are from the Fermi level, and states are counted down to −12 eV, or −17 for Zn 3d. A shell may have gaps between its marks, so its centre is a mean and needn't be a level. Weight in a distant band can pull a mark far out, and the centre too.", "Densities of states are of both spins, and are converged to about 5%, except beside narrow peaks and in dips. Those at the Fermi level are averaged over about 0.1 eV, so beside a steep edge they take in its tail.", "The empty d shell of Ca is projected on for the shares, and not for the counts.", "The d shell of Ca is wide enough to take in part of the neighbours' states, so its weight at the Fermi level can be too high.", "The remaining notes are on the crystal's structure and ground state.", "r²SCAN puts the magnetic metals Cr, Fe and Co too low in energy beside many of their compounds, so one that has been made can seem unstable, most of all where that element is among its competing phases.", "r²SCAN can give a metal moments that are too large, or that the real one lacks, and can choose the wrong order."], "caution": "Some of these results are doubtful; see the notes after them.", "values": {"filled_shells": {"Co 3d": {"electrons_per_atom": 8.0, "centre_eV": -2.15, "lower_mark_eV": -3.7, "upper_mark_eV": -0.7}, "Zn 3d": {"electrons_per_atom": 10.0, "centre_eV": -7.34, "lower_mark_eV": -7.7, "upper_mark_eV": -7.0}}, "states_at_the_fermi_level_per_eV_per_atom": 0.29, "mean_states_per_eV_per_atom_in_ranges_from_the_fermi_level": {"−1.5 to 0 eV": 0.83, "−0.3 to 0 eV": 0.46, "0 to 0.3 eV": 0.34, "0 to 1.5 eV": 0.69}, "shares_at_the_fermi_level_percent": {"Co 3d": 29, "Ca 3d": 27, "Zn 3d": 1, "the rest": 44}, "states_at_the_fermi_level_per_eV_per_atom_of_its_element": {"Ca 3d": 0.24, "Co 3d": 0.25, "Zn 3d": 0.006}}, "structure": {"cell": {"a": 10.472, "b": 4.062, "c": 5.317, "beta": 93.87}, "sites": [["Ca", "2a", 0, 0, 0], ["Ca", "2a", 0.4301, 0, 0.5036], ["Co", "2a", 0.1619, 0, 0.5358], ["Co", "2a", 0.6999, 0, 0.7435], ["Zn", "2a", 0.2732, 0, 0.9855], ["Zn", "2a", 0.7069, 0, 0.2612]], "relaxed_in": "r²SCAN", "starting_structure": "a calculated one from the Alexandria database"}, "ground_state": {"method": "r²SCAN", "program": "our DFT code", "energy_above_hull_meV_per_atom": 117, "magnetic_order": "ferromagnetic"}, "notes_on_the_results": {"notes": ["Within 1.5 eV of the Fermi level the density of states, per eV and atom and averaged over about 0.1 eV, is highest (1.12) at −1.40 eV. Within 1.5 eV of the Fermi level it is lowest (0.29) at the Fermi level.", "The rest of the states lies in shells that aren't named, such as most elements' outer s, or in no orbital, as between the atoms. At the Fermi level it is so large that the named shells are a poor description. Most metals' empty p shells aren't projected on, so their neighbours' counts and shares take in part of that weight."]}, "run_times": {"this_property": ["Our DFT code, r²SCAN single point with density of states, 2 runs (6 atoms, 567 k-points, 3,757-point k-mesh for the density of states, spin-polarised): 82 s to 2.2 min each on 16 vCPUs (AMD EPYC).", "Of these, the runs added for the analysis of the shells (methods run: r²SCAN) used 22 vCPU-minutes.", "Of these, the runs added for the analysis of the Fermi level (methods run: r²SCAN) used 35 vCPU-minutes.", "A calculation may also rest on runs that weren't added for it."]}}